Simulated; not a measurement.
{"formula": "ZnGa2Cl6", "space_group": "C2/c", "property": "effective masses", "method": {"name": "r²SCAN+rVV10 without spin–orbit coupling or phonons, as the bare bands' conductivity masses, averaged over each edge's carriers at 300 K", "program": "The DFT code and BoltzTraP2 26.3.1", "known_error": "In our tests against HSE06 with spin–orbit coupling, r²SCAN's mean masses were 8% off for the electrons of 12 semiconductors and 13% off for the holes of nine, which were mostly too light."}, "notes": ["A carrier's mass is the harmonic mean over directions.", "The distance to the next band is the least at one k-point, among the states within 0.1 eV of the edge.", "Coordinates of k are in the reciprocal axes of the conventional cell.", "The remaining notes are on the crystal's structure and ground state.", "The gap of a halide in r²SCAN+rVV10 is typically 25 to 35% too narrow, by our tests."], "caution": "The crystal's structure or ground state is in some doubt; see the notes after the results.", "values": {"electron_mass_mₑ": 1.5, "electron_masses_by_direction_mₑ": {"at 6° from the normal to the bc plane": 1.4, "at 6° from c": 1.5, "along b": 1.7}, "electron_density_of_states_mass_mₑ": 1.4, "effective_density_of_conduction_states_at_300_K_per_cm3": 4e+19, "conduction_bottom_at": "zone-boundary point k = (1, 0, 0)", "distance_to_the_next_conduction_band_eV": 0.29, "hole_mass_mₑ": 2.5, "hole_masses_by_direction_mₑ": {"at 4° from a": 1.3, "along b": 3.2, "at 4° from the normal to the ab plane": 9.4}, "hole_density_of_states_mass_mₑ": 3.2, "effective_density_of_valence_states_at_300_K_per_cm3": 1.4e+20, "valence_top_at": "zone-boundary point k = (1, 0, 0)", "distance_to_the_next_valence_band_eV": 0.11}, "structure": {"cell": {"a": 13.966, "b": 11.16, "c": 6.182, "beta": 103.27}, "sites": [["Zn", "4e", 0, 0.0096, 0.25], ["Ga", "8f", 0.0876, 0.4169, 0.2662], ["Cl", "8f", 0.0944, 0.0984, 0.5603], ["Cl", "8f", 0.1674, 0.4247, 0.6368], ["Cl", "8f", 0.1441, 0.2657, 0.1201]], "relaxed_in": "r²SCAN+rVV10", "starting_structure": "a calculated one from the Alexandria database"}, "ground_state": {"method": "r²SCAN+rVV10", "program": "dft", "energy_above_hull_meV_per_atom": 36, "magnetic_order": "none"}, "notes_on_the_results": {"notes": ["The remaining notes are on the crystal's structure and ground state.", "The crystal's relaxation moved far from the starting structure."]}, "run_times": {"this_property": ["r²SCAN+rVV10 single point with band energies, 5 runs (18 atoms, 24 k-points): from 11 s (bands at 42 k-points) to 41 s (bands at 320 k-points) on 16 vCPUs (Intel Xeon), summing to 2.3 min.", "BoltzTraP2, band interpolation and Boltzmann transport (18 atoms, 4 bands, 479 irreducible k-points): 4 s on 4 vCPUs (Intel Xeon).", "Together these used 38 vCPU-minutes."]}}